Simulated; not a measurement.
{"formula": "V2F7", "space_group": "C2/c", "property": "effective masses", "method": {"name": "r²SCAN+U without spin–orbit coupling or phonons, as the bare bands' conductivity masses, averaged over each edge's carriers at 300 K", "program": "The DFT code and BoltzTraP2 26.3.1"}, "notes": ["A carrier's mass is the harmonic mean over directions.", "The distance to the next band is the least at one k-point, among the states within 0.1 eV of the edge.", "The moments are held in their order, which a real crystal may have lost at 300 K. Another order, even of nearly the same energy, can halve or double a heavy mass.", "Values are capped at 50 mₑ. A heavier mass is only rough, and the interpolation's noise can make it far too light.", "These masses can depend strongly on the U, and with the same U two codes differed by a quarter in one of our tests. Real carriers in such a crystal may hop as small polarons, which are left out.", "Coordinates of k are in the reciprocal axes of the conventional cell.", "The remaining notes are on the crystal's structure and ground state.", "In our tests on five chlorides and bromides, the gap in r²SCAN with a U was up to 1.5 eV too narrow. We have tested no fluoride, whose gap may be several eV too narrow.", "r²SCAN+U can choose the wrong magnetic order, or give one to a crystal that really has none.", "With a U, an order of the d orbitals can distort a crystal far more than it really does."], "caution": "Some of these results are doubtful; see the notes after them.", "values": {"electron_mass_mₑ": "over 50", "electron_masses_by_direction_mₑ": {"at 15° from a": "over 50", "at 15° from the normal to the ab plane": "over 50", "along b": "over 50"}, "electron_density_of_states_mass_mₑ": 26, "effective_density_of_conduction_states_at_300_K_per_cm3": 3.4e+21, "conduction_bottom_at": "Γ", "distance_to_the_next_conduction_band_of_its_spin_eV": 0.02, "hole_mass_mₑ": 27, "hole_masses_by_direction_mₑ": {"at 19° from the normal to the ab plane": 17, "at 19° from a": 28, "along b": "over 50"}, "hole_density_of_states_mass_mₑ": 28, "effective_density_of_valence_states_at_300_K_per_cm3": 3.6e+21, "valence_top_at": "zone-boundary point k = (0, 0, 0.5)", "distance_to_the_next_valence_band_of_its_spin_eV": 0.0}, "structure": {"cell": {"a": 12.975, "b": 6.544, "c": 7.307, "beta": 123.98}, "sites": [["V", "4a", 0, 0, 0], ["V", "4c", 0.25, 0.25, 0], ["F", "4e", 0, 0.0992, 0.25], ["F", "8f", 0.1229, 0.2018, 0.0545], ["F", "8f", 0.1312, 0.1923, 0.6933], ["F", "8f", 0.2098, 0.4932, 0.4532]], "relaxed_in": "r²SCAN+U (U = 1 eV on V)", "starting_structure": "a calculated one from the Materials Project"}, "ground_state": {"method": "r²SCAN+U", "program": "dft", "energy_above_hull_meV_per_atom": 7, "magnetic_order": "antiferromagnetic"}, "notes_on_the_results": {"notes": ["Electrons, whose edge lies at Γ: 69 mₑ at 15° from a, 160 at 15° from the normal to the ab plane and 170 along b, with a harmonic mean of 110. Their density-of-states mass, with all bands and valleys, is 26.4 mₑ. At the edge's own wavevector, the next band of its spin lies 0.06 eV higher. Among the states within 0.1 eV of the edge, that vertical distance falls to about 0.02 eV.", "Holes, whose edge lies at the zone-boundary point k = (0, 0, 0.5): 17.4 mₑ at 19° from the normal to the ab plane, 28.0 at 19° from a and 53 along b, with a harmonic mean of 26.7. Their density-of-states mass, with all bands and valleys, is 27.6 mₑ. At the edge's own wavevector, the next band of its spin lies 0.11 eV lower. Among the states within 0.1 eV of the edge, that vertical distance falls to zero.", "HSE06 puts the valence top at zone-boundary point k = (0.5, 0.5, −0.5), so the holes' masses may differ from these.", "The gap of these bands, 1.41 eV, is well under HSE06's, 3.02, but HSE06 can overstate the gaps of such compounds, so either may be the nearer.", "The remaining notes are on the crystal's structure and ground state.", "The crystal's relaxation began in space group Imma with 18 atoms in the primitive cell, and didn't keep that symmetry."], "on_the_method": {"known_error": "We have no test on magnets or on bands as narrow as its electrons' and holes', whose masses depend strongly on the functional and the U, and whose real carriers often hop as small polarons."}}, "run_times": {"this_property": ["r²SCAN+U single point with band energies, 5 runs (18 atoms, 144 k-points, spin-polarised): from 28 s (bands at 1 k-point) to 60 s (bands at 309 k-points) on 16 vCPUs (AMD EPYC), summing to 3.8 min.", "BoltzTraP2, band interpolation and Boltzmann transport (18 atoms, 10 bands, 391 irreducible k-points): 5 s on 4 vCPUs (AMD EPYC).", "Together these used 61 vCPU-minutes."]}}